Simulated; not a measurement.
{"formula": "PrZr3F15", "space_group": "R3m", "property": "effective masses", "method": {"name": "r²SCAN without spin–orbit coupling or phonons, as the bare bands' conductivity masses, averaged over each edge's carriers at 300 K", "program": "Our DFT code and BoltzTraP2 26.3.1"}, "notes": ["A carrier's mass is the harmonic mean over directions.", "The distance to the next band is the least at one k-point, among the states within 0.1 eV of the edge.", "A density-of-states mass gives the effective density of states at 300 K, and can lie under the conductivity mass where a band isn't parabolic.", "Real 4f levels, which are left out, can lie within the gap, and then take the place of a band edge.", "Coordinates of k are in the reciprocal axes of the conventional cell.", "The remaining notes are on the crystal's structure and ground state.", "Pr is calculated as trivalent, with its 4f electrons held in the core, so their moment and levels are left out. Its PAW file is pslibrary's, regenerated with an added f projector that was set by agreement with VASP.", "Pr's filled 4f level can really lie above the anions' bands, and narrow the gap greatly.", "The gap in r²SCAN is usually too narrow, unless a real 4f level lies inside it."], "caution": "Some of these results are doubtful; see the notes after them.", "structure": {"cell": {"a": 12.355, "c": 6.183}, "sites": [["Pr", "3a", 0, 0, 0.0016], ["Zr", "9b", 0.1439, 0.8561, 0.496], ["F", "9b", 0.0741, 0.9259, 0.2868], ["F", "9b", 0.0794, 0.9206, 0.7359], ["F", "9b", 0.2197, 0.7803, 0.6797], ["F", "18c", 0.0803, 0.3748, 0.2725]], "relaxed_in": "r²SCAN", "starting_structure": "a measured one from the Crystallography Open Database"}, "values": {"electron_mass_mₑ": 20, "electron_masses_by_direction_mₑ": {"in the ab plane": 20, "along c": 22}, "electron_density_of_states_mass_mₑ": 28, "effective_density_of_conduction_states_at_300_K_per_cm3": 3.6e+21, "conduction_bottom_at": "near k = (0.39, 0.56, 0.43)", "distance_to_the_next_conduction_band_eV": 0.0, "hole_mass_mₑ": 23, "hole_masses_by_direction_mₑ": {"in the ab plane": 20, "along c": 31}, "hole_density_of_states_mass_mₑ": 15, "effective_density_of_valence_states_at_300_K_per_cm3": 1.5e+21, "valence_top_at": "near k = (1, 0, 0.24)", "distance_to_the_next_valence_band_eV": 0.03}, "ground_state": {"method": "r²SCAN", "program": "our DFT code", "energy_above_hull_meV_per_atom": 16, "magnetic_order_without_4f_moments": "none"}, "notes_on_the_results": {"on_the_method": {"known_error": "We have no test on bands as narrow as its electrons' and holes', whose masses depend strongly on the functional, and whose real carriers often hop as small polarons."}}, "run_times": {"this_property": ["Our DFT code, r²SCAN single point with band energies, 4 runs (19 atoms, 54 k-points): from 10 s (bands at 37 k-points) to 37 s (bands at 120 k-points) on 16 vCPUs (AMD EPYC), summing to 1.8 min.", "Our DFT code, r²SCAN single point with band energies (19 atoms, 54 k-points, bands at 1 k-point): 13 s on 4 vCPUs (AMD EPYC).", "BoltzTraP2, band interpolation and Boltzmann transport (19 atoms, 11 bands, 117 irreducible k-points): 6 s on 4 vCPUs (AMD EPYC).", "Together these used 30 vCPU-minutes."]}}